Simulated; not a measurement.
{"formula": "Ra2AmSbO6", "space_group": "R-3m", "property": "magnetic ground state among collinear orders", "method": {"name": "r²SCAN", "program": "dft", "known_error": "On compounds of Ce, Yb and the actinides in our tests, it told rightly whether a magnet has a net moment or is an antiferromagnet in 29 of 41, and gave moments to 30 of 43 that have no magnetic order."}, "notes": ["The moments are spins alone, and a site's is that within a sphere whose radius is about 0.4 of its atom's shortest bond.", "The values with spin–orbit coupling rest on a further run, with no atom moved and the spins started along c. All the others leave it out.", "Nearly all the compounds of Am and Ra from which the hull is built are copies of like elements' compounds, so a missing competing phase is likelier than usual.", "A partly filled 5f shell has several states in r²SCAN, and a calculation can end in one that is up to 0.1 eV per atom above the lowest, with another gap and another ranking of the magnetic orders. In our tests against measurement, r²SCAN bound trivalent americium too weakly, by about 0.8 eV for each Am atom, and tetravalent by 0.4. So it can make americium divalent where it really isn't.", "The moments on americium are the spins alone, without the orbital moment. In trivalent americium, the usual kind, the orbital moment cancels the spin, so americium may really have no moment.", "r²SCAN puts the filled 5f levels of americium too high and the empty ones too low, so the real gap may be much wider than r²SCAN's, as it was by 1.5 to 2 eV in our tests of three dioxides.", "The ground state's two gaps alone don't show whether spin–orbit coupling has inverted the bands.", "With spin–orbit coupling a gap in r²SCAN is usually too narrow, unless the bands are inverted, so it needn't be nearer the real one than the gap without."], "caution": "Some of these results are doubtful; see the notes after them.", "values": {"magnetic_order": "ferromagnetic", "kind_of_order_is_decided_in_this_method": false, "net_moment_μB_per_formula_unit": 6.0, "magnetisation_T": 0.43, "site_moments_μB": {"Am": 5.37}, "with_spin_orbit": {"sizes_of_spin_moments_μB": {"Am": 5.18}, "net_spin_moment_μB_per_formula_unit": 5.82}, "without_it_on_the_same_k_points": {"sizes_of_spin_moments_μB": {"Am": 5.37}, "net_spin_moment_μB_per_formula_unit": 6.0}}, "structure": {"cell": {"a": 6.132, "c": 14.922}, "sites": [["Ra", "6c", 0, 0, 0.2503], ["Am", "3a", 0, 0, 0], ["Sb", "3b", 0, 0, 0.5], ["O", "18h", 0.1543, 0.8457, 0.5775]], "relaxed_in": "r²SCAN", "starting_structure": "a guess, made by putting other elements into another crystal's structure, with its cell estimated from like compounds, by learned potentials and a fit to DFT's volumes"}, "ground_state": {"method": "r²SCAN", "program": "dft", "energy_above_hull_meV_per_atom": 0}, "notes_on_the_results": {"notes": ["By their coarse meshes of k-points, the list's energies can be several meV off.", "The crystal's structure is within 0.1 Å of space group Fm-3m.", "The crystal's relaxation began in space group R-3 with 10 atoms in the primitive cell, and ended within 0.03 Å of the higher symmetry of space group R-3m.", "The magnetic order is undecided, since the lowest states are too close to rank with confidence. One of them has opposed spins and no net moment, and the values are for another.", "This is the lowest state found from five collinear starts. The list's distances and energies, per Am, are from rougher runs with fewer k-points, on the structure relaxed from parallel spins. With the two compared states relaxed and with the full k-points, the best other state of short period lies 0.5 meV per Am higher. An order that turns over less often, as with two layers up and two down, or unevenly, as with one spin in four, lies closer to parallel spins, at +0.4 meV per Am with the full k-points, but isn't counted as the best other state. The gap depends on the order: in r²SCAN and on the same k-points, another state, with opposed spins and no net moment, has a gap that is 0.23 eV wider."]}}